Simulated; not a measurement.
{"formula": "Cs2RbCeF6", "space_group": "P2_1/c", "property": "magnetic ordering temperature, exchange couplings and magnons", "method": {"name": "r²SCAN+U (U = 1 eV on Ce) fit to collinear orders' energies, with a classical Monte Carlo", "program": "The DFT code and UppASD 6.0.2", "known_error": "Our tests had too few crystals with such spins to give its error."}, "notes": ["These values belong to the calculated collinear order, which may well not be the real one, and another order would have others.", "The couplings are from the energies of collinear orders, with the relaxed crystal held. 13 runs were made, in cells of up to 40 atoms. The k-meshes have 12 to 24 points.", "The remaining notes are on the crystal's structure and ground state.", "In our tests on UO₂, CeO₂ and CeF₃, the gap in r²SCAN+U was about 1 to 3 eV too narrow (against the measured gaps in Chen and Kaltsoyannis, J. Phys. Chem. C 126, 11426, 2022; Lukens et al., Chemical Science, 2023; and Itoh et al., Journal of Luminescence, 2009).", "r²SCAN+U can choose the wrong magnetic order, or give one to a crystal that really has none."], "caution": "Some of these results are doubtful; see the notes after them.", "values": {"curie_temperature_K": null}, "structure": {"cell": {"a": 6.901, "b": 7.035, "c": 11.936, "beta": 125.13}, "sites": [["Cs", "4e", 0.2366, 0.0397, 0.7487], ["Rb", "2a", 0, 0, 0], ["Ce", "2d", 0.5, 0, 0.5], ["F", "4e", 0.194, 0.1901, 0.4588], ["F", "4e", 0.2596, 0.7384, 0.4464], ["F", "4e", 0.3621, 0.0365, 0.274]], "relaxed_in": "r²SCAN+U (U = 1 eV on Ce)", "starting_structure": "a guess, made by putting other elements into another crystal's structure, and relaxing or resizing it with learned potentials"}, "ground_state": {"method": "r²SCAN+U", "program": "dft", "energy_above_hull_meV_per_atom": 5, "magnetic_order": "ferromagnetic", "kind_of_order_is_decided_in_this_method": false}, "notes_on_the_results": {"notes": ["The fit is too poor for any of the figures below to be given as a value. Such a misfit comes from couplings of more than two spins, from orbitals that are filled differently in different orders, or from longer couplings than could be fitted.", "They are fitted to E = −Σ J e·e over pairs of unit vectors, so a positive J favours parallel spins. There are 4 couplings, out to 7.0 Å, which take in those of longer bonds. Of the couplings, 2 are too small to tell from none, and taken as none. The fit misses the energies by 0.00 meV per spin, where those energies span 0.00 meV per spin. The spins are Ce 1.0 μB, by the orders' net moments. Spin–orbit coupling is left out, and the functional describes the f moments of Ce badly, so what follows may be far from the truth.", "No coupling reaches 0.01 meV, so its spins are as good as free, and there are no values.", "The remaining notes are on the crystal's structure and ground state.", "Learned potentials relaxed some other structures of this formula and put them higher, and DFT didn't calculate them, so one may still be lower.", "The magnetic order is undecided, since the lowest states are too close to rank with confidence."]}, "run_times": {"this_property": ["r²SCAN+U single point, 12 runs (spin-polarised): from 26 s to 2.2 min (both of those: 40 atoms, 12 k-points) on 16 vCPUs, summing to 11 min.", "r²SCAN+U single point (20 atoms, 24 k-points, spin-polarised): 83 s on 4 vCPUs (Intel Xeon).", "Together these used 3.0 vCPU-hours."]}}